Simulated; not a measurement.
{"formula": "Ta3AsSe3", "space_group": "P6_3/m", "property": "band gap", "method": {"name": "HSE06, without phonons or spin–orbit coupling, but for the values that name the coupling", "program": "dft", "known_error": "In our tests HSE06 closed several narrow gaps, of up to 0.3 eV, and an optical one of 0.75 eV. A zero can also be false where the real crystal has a lower symmetry."}, "notes": ["The calculation keeps the crystal's symmetry, so it could miss a gap that needs orbitals or charges to order, or atoms to pair."], "values": {"band_gap_eV": 0.0, "band_gap_with_spin_orbit_eV": 0.0}, "structure": {"cell": {"a": 10.011, "c": 3.453}, "sites": [["Ta", "6h", 0.4939, 0.116, 0.25], ["As", "2c", "1/3", "2/3", 0.25], ["Se", "6h", 0.3382, 0.2815, 0.25]], "relaxed_in": "r²SCAN", "starting_structure": "a guess, made by putting other elements into another crystal's structure, and relaxing or resizing it with learned potentials"}, "ground_state": {"method": "r²SCAN", "program": "dft", "energy_above_hull_meV_per_atom": 0, "band_gap_eV": 0.0, "band_gap_with_spin_orbit_eV": 0.0, "magnetic_order": "none"}, "notes_on_the_results": {"notes": ["When HSE06 is made self-consistent with spin–orbit coupling, there is still no gap."]}, "run_times": {"this_property": ["HSE06 single point with band energies (14 atoms, 72 k-points, bands at 6 k-points): 67 s on 16 vCPUs (AMD EPYC).", "HSE06 single point (14 atoms, 72 k-points): 49 s on 16 vCPUs (AMD EPYC).", "r²SCAN+SOC single point with band energies (14 atoms, 160 k-points, with a search for the band edges over many further k-points): 25 s on 16 vCPUs (AMD EPYC).", "HSE06+SOC single point with band energies (14 atoms, 72 k-points, bands at 3 k-points): 6.3 min on 32 vCPUs (AMD EPYC).", "Together these used 4.0 vCPU-hours."]}}